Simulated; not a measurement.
{"formula": "Cs4RbBr5", "space_group": "Immm", "property": "band gap", "method": {"name": "HSE06, without phonons or spin–orbit coupling, but for the values that name the coupling", "program": "dft"}, "notes": ["The change that spin–orbit coupling makes to the gap is from HSE06 made self-consistent with it."], "values": {"band_gap_eV": 5.53, "gap_type": "direct", "valence_top_at": "Γ", "conduction_bottom_at": "Γ", "least_direct_gap_eV": 5.53, "band_gap_with_spin_orbit_eV": 5.36, "least_direct_gap_with_spin_orbit_eV": 5.36}, "structure": {"cell": {"a": 5.04, "b": 7.158, "c": 25.332}, "sites": [["Cs", "4i", 0, 0, 0.1964], ["Cs", "4i", 0, 0, 0.4002], ["Rb", "2a", 0, 0, 0], ["Br", "2d", 0.5, 0, 0.5], ["Br", "4j", 0.5, 0, 0.0933], ["Br", "4j", 0.5, 0, 0.2979]], "relaxed_in": "r²SCAN+rVV10", "starting_structure": "a calculated one from the Alexandria database"}, "ground_state": {"method": "r²SCAN+rVV10", "program": "dft", "energy_above_hull_meV_per_atom": 38, "band_gap_eV": 4.84, "magnetic_order": "none"}, "notes_on_the_results": {"on_the_method": {"known_error": "In our tests on ten ionic halides to which it gave 4 to 6 eV, HSE06 was 1.1 to 2.6 eV narrower than the measured band gap."}}, "run_times": {"this_property": ["HSE06 single point with band energies (10 atoms, 15 k-points, bands at 6 k-points): 15 s on 16 vCPUs (AMD EPYC).", "r²SCAN+SOC single point with band energies (10 atoms, 15 k-points, with a search for the band edges over many further k-points): 11 s on 16 vCPUs (Intel Xeon).", "HSE06+SOC single point (10 atoms, 15 k-points): 38 s on 16 vCPUs (AMD EPYC).", "r²SCAN single point, 2 runs (10 atoms): 8 s (25 k-points) and 14 s (96 k-points) on 4 vCPUs (AMD EPYC).", "r²SCAN single point with band energies, 2 runs (10 atoms, 25 k-points): 7 s (bands at 4 k-points) and 16 s (bands at 36 k-points) on 4 vCPUs (Intel Xeon).", "Together these used 20 vCPU-minutes."]}}